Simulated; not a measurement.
{"series": "Core levels after adsorption of the hydrides of C, N, O and F on bare Co(0001)", "what_changes": "the element", "about": "These values are gathered from the members' own records, and the series may have further members that aren't given here. A pair of members is compared in the methods that have both. The methods disagree on it if two put it in opposite orders, each by more than any stated margin, and it's otherwise too close to tell if one is within that margin. Signs are counted likewise. A percentage is null where the mean size is within the margin. Agreement between methods doesn't show that they're right.", "quantities": [{"quantity": "shift of the named atom's line from the free molecule's, in eV", "methods_and_checks": ["Plane-wave PAW DFT in VASP 6.6.1, as the difference of total energies with and without a core hole, corrected on a surface for the hole's periodic images. Each functional takes the same structure, which r²SCAN+rVV10 in our DFT code relaxed, mostly from a learned potential's proposal. Each element's binding energies are tied to one measured line, so the functionals' agreement on their size shows little, and it's their changes between members that test them. The runs have a frozen core, and on our test molecules r²SCAN's 2p shifts of Al, Si, P and S were on average 6 to 7% larger than all-electron PySCF's, by up to 0.6 eV, and some metals' were off by as large a share or more. A small shift whose initial- and final-state parts nearly cancel can be off by a larger one. A member with unlike atoms of an element gives the sort that its note names. Unless the quantity names an element, that atom can be of another element from one member to the next, as the one that binds comes first. Outside metals each face has its own zero, its vacuum level, so a change of binding energy between faces includes that of their potentials, and spectra wouldn't show it as it stands. Members can differ in their site and coverage, and their own records have the known errors."], "members": [{"member": "NH3", "note": "1s of N in NH3, bonded to 3 H, and to Co of the surface; counted from free NH3's N bonded to 3 H", "r²SCAN": -0.57, "RPBE": -0.76, "PBEsol": -0.49}, {"member": "H2O", "note": "1s of O in H2O, bonded to 2 H, and to Co of the surface; counted from free H2O's O bonded to 2 H", "r²SCAN": -1.62, "RPBE": -1.9, "PBEsol": -1.62}], "agreement": {"margin": 0.1, "all methods": {"on_each_member's_sign": {"agree": 2, "disagree": 0}, "on_each_pair's_order": {"agree": 1, "disagree": 0}}, "RPBE against r²SCAN": {"on_each_member's_sign": {"agree": 2, "disagree": 0}, "on_each_pair's_order": {"agree": 1, "disagree": 0}, "mean_difference": -0.235, "mean_absolute_difference_as_percent_of_the_mean_size": 21.5, "mean_absolute_difference_in_changes_between_members_as_percent_of_their_mean_size": 8.6}, "PBEsol against r²SCAN": {"on_each_member's_sign": {"agree": 2, "disagree": 0}, "on_each_pair's_order": {"agree": 1, "disagree": 0}, "mean_difference": 0.04, "mean_absolute_difference_as_percent_of_the_mean_size": 3.7, "mean_absolute_difference_in_changes_between_members_as_percent_of_their_mean_size": 7.6}}}, {"quantity": "shift from the substrate's own line, of a surface atom that the species has changed, in eV", "methods_and_checks": ["Plane-wave PAW DFT in VASP 6.6.1, as the difference of total energies with and without a core hole, corrected on a surface for the hole's periodic images. Each functional takes the same structure, which r²SCAN+rVV10 in our DFT code relaxed, mostly from a learned potential's proposal. Each element's binding energies are tied to one measured line, so the functionals' agreement on their size shows little, and it's their changes between members that test them. The runs have a frozen core, and on our test molecules r²SCAN's 2p shifts of Al, Si, P and S were on average 6 to 7% larger than all-electron PySCF's, by up to 0.6 eV, and some metals' were off by as large a share or more. A small shift whose initial- and final-state parts nearly cancel can be off by a larger one. A member with unlike atoms of an element gives the sort that its note names. Unless the quantity names an element, that atom can be of another element from one member to the next, as the one that binds comes first. Outside metals each face has its own zero, its vacuum level, so a change of binding energy between faces includes that of their potentials, and spectra wouldn't show it as it stands. Members can differ in their site and coverage, and their own records have the known errors."], "members": [{"member": "NH3", "note": "2p3/2 of surface Co bonded to 9 Co, and to N of the species; its own record has a doubt", "r²SCAN": -0.08, "RPBE": -0.1, "PBEsol": -0.1}, {"member": "H2O", "note": "2p3/2 of surface Co bonded to 9 Co, and to O of the species; its own record has a doubt", "r²SCAN": -0.11, "RPBE": -0.15, "PBEsol": -0.15}], "agreement": {"margin": 0.1, "all methods": {"on_each_member's_sign": {"agree": 1, "disagree": 0, "too_close_to_tell": 1}, "on_each_pair's_order": {"agree": 0, "disagree": 0, "too_close_to_tell": 1}}, "RPBE against r²SCAN": {"on_each_member's_sign": {"agree": 1, "disagree": 0, "too_close_to_tell": 1}, "on_each_pair's_order": {"agree": 0, "disagree": 0, "too_close_to_tell": 1}, "mean_difference": -0.03, "mean_absolute_difference_as_percent_of_the_mean_size": null, "mean_absolute_difference_in_changes_between_members_as_percent_of_their_mean_size": null}, "PBEsol against r²SCAN": {"on_each_member's_sign": {"agree": 1, "disagree": 0, "too_close_to_tell": 1}, "on_each_pair's_order": {"agree": 0, "disagree": 0, "too_close_to_tell": 1}, "mean_difference": -0.03, "mean_absolute_difference_as_percent_of_the_mean_size": null, "mean_absolute_difference_in_changes_between_members_as_percent_of_their_mean_size": null}}}]}